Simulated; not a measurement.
{"material": "amorphous SiO₂/largely crystalline HfO₂ with an oxide layer of 50% Mo and 50% Pm", "family": "dipole layers between amorphous silica and largely crystalline hafnia", "design": {"dopant": "Mo", "codopant": "Pm", "share": 50}, "added_cations_1e14_per_cm2": {"Mo": 3.63, "Pm": 3.63}, "method": "Learned potentials made this structure. NEP89 quenched the two films, and PET-MAD relaxed them, and then, with every mass set to 25 u, melted the middle of the stack at 5000 K, held it at 3200 K for 4.5 ps, cooled it to 1400 K in 9 ps and then to 100 K, and relaxed it. r²SCAN in our DFT code at 500 eV (PAW, Γ point, dipole correction) then relaxed it for up to 12 steps, towards 0.12 eV/Å. Atoms tagged 0 stayed where the potentials put them, and those tagged 2 moved as one body. The undoped stacks' and crystalline oxides' values were calculated beforehand in our DFT code, with the same PAW files. A threshold shift is the vacuum step of a blank, which is the same stack with a layer of HfO₂, less this stack's. The learned potential is poor for open 4f shells, so it melted La in place of Pm, and only the DFT relaxation tells the two apart. There Pm is trivalent, with its 4f electrons held in the core, so their levels are left out of the gap.", "check_against_measurements": "This method missed its check: for six elements, differences between mean shifts were 0.32 V off, where 0.25 was allowed and predicting no change gives 0.44. That supports a large change's direction, and not its size. The other quantities are unchecked. No measured shift was compared for Mo. No measured shift was compared for Pm.", "limits": "There is no silicon channel, gate metal or fixed charge, and the layer was put at the interface by hand. The potentials have no explicit long-range electrostatics. PET-MAD's energies favour large dipoles more than r²SCAN's do, so it probably exaggerates differences between layers. The slab's free faces can set its gap. The melt's height is fixed by an assumed volume for each oxide, which the added thickness mostly repeats.", "note": "This is one small glass. Its step scatters from glass to glass by 0.6 to 1.2 V, depending on the layer, so only the mean of many is a prediction. A state's shares are as our DFT code divides it among the atoms, and another division would give other shares.", "caution": "Some of these results are doubtful; see the notes after them.", "zero_of_the_shifts": "The blank only adds HfO₂ to HfO₂, which should shift nothing, yet its vacuum step lies 0.26 ± 0.05 V from that of the stack with no layer, for an unknown cause. So the zero of these shifts is unsure by about that much, and those from the blank were mostly more negative than the measured ones.", "threshold_shift_of_all_cells_V": {"mean": -0.366, "standard_error": 0.074, "cells": 124, "mean_from_the_stack_with_no_layer": -0.095}, "r2SCAN": {"vacuum_step_hafnia_less_silica_eV": -0.442, "slab_gap_eV": 2.38, "highest_filled_state_shares": {"O": 0.94, "Si": 0.06, "Hf": 0.0, "Pm": 0.0, "Mo": 0.0}, "lowest_empty_state_shares": {"O": 0.4, "Si": 0.01, "Hf": 0.02, "Pm": 0.0, "Mo": 0.57}, "threshold_shift_V": -1.146, "largest_force_left_eV_per_angstrom": 1.397, "dopants": {"Mo": {"effective_coordination_number": 4.21, "oxygen_bond_angstrom": 1.8, "share_of_its_oxygens_on_Si": 0.11, "share_of_its_oxygens_on_Hf": 0.61}, "Pm": {"effective_coordination_number": 5.87, "oxygen_bond_angstrom": 2.377, "share_of_its_oxygens_on_Si": 0.09, "share_of_its_oxygens_on_Hf": 0.77}}, "Si_O_Si_bridges": 44, "oxygens_on_one_Si": 7, "O_O_bonds": 0}, "structure_from_the_learned_potentials": {"cell_angstrom": [10.5, 10.5, 30.0], "elements": "O Si O O Si O O O O O O O Si Si O O Si Si O O Si O O O O O O Si Si O Si Si O Si Si Si O Si O O O Si Si O O O O O Si Si O O Si Si O O O O O O Si O O O O Si O O O O Si O O O O Hf O O Hf O O O O O O O Hf O O O O O O Hf O O O O Hf O O O Hf Hf O O Hf Hf O O O O O O O O Hf O Hf O Hf Hf O Hf O Hf O Hf O Hf Hf O Hf O O Hf O Hf Hf O O Hf O Hf Pm O O O O Pm Mo O O Mo O O O O O O O Mo O O O O Pm Pm O Mo", "tags": "11101010001001110000010010011111101100010101111100010010000101001011001012222211221111222121212211221211112221111112122212222121211121212221121111111111111111111111111111", "positions_angstrom": [[0.595, 4.314, 11.713], [1.768, 8.153, 11.812], [9.921, 3.593, 9.722], [10.174, 3.996, 5.248], [3.078, 1.585, 13.301], [6.128, 1.006, 5.726], [3.486, 2.684, 14.417], [4.032, 7.667, 8.349], [0.287, 7.834, 7.564], [8.171, 8.088, 7.913], [4.279, 0.962, 12.407], [9.475, 1.37, 5.639], [5.433, 10.312, 6.62], [3.607, 3.868, 9.54], [9.814, 8.867, 9.9], [10.496, 0.998, 10.313], [9.619, 8.668, 8.314], [2.504, 10.096, 6.882], [2.319, 4.42, 5.626], [2.261, 8.677, 6.08], [0.765, 8.012, 6.019], [6.308, 9.897, 12.38], [1.303, 0.606, 6.509], [10.314, 9.224, 5.409], [8.856, 10.277, 11.969], [5.412, 8.695, 6.302], [7.575, 3.194, 5.55], [1.904, 3.596, 11.215], [5.227, 0.074, 11.404], [5.032, 3.509, 10.097], [7.787, 9.411, 12.909], [9.563, 2.045, 9.594], [0.84, 6.895, 12.127], [4.936, 7.294, 7.045], [7.648, 6.59, 11.489], [10.357, 5.619, 12.316], [6.409, 2.52, 7.852], [6.594, 1.3, 8.913], [6.242, 6.45, 7.492], [2.202, 2.939, 9.73], [8.523, 5.543, 8.472], [10.113, 10.013, 11.024], [10.264, 0.127, 6.293], [8.172, 1.417, 9.311], [9.091, 5.857, 11.33], [2.913, 8.274, 12.955], [7.911, 7.882, 12.403], [8.126, 9.571, 14.456], [9.132, 2.937, 5.956], [0.816, 5.0, 5.88], [6.099, 10.469, 8.103], [2.381, 7.944, 10.329], [6.217, 2.586, 6.227], [9.75, 4.507, 8.346], [3.072, 4.756, 10.949], [9.269, 3.171, 7.56], [0.504, 5.069, 7.478], [4.152, 6.164, 6.169], [0.719, 6.55, 5.316], [4.401, 9.545, 10.432], [3.755, 4.588, 6.399], [6.59, 5.566, 12.054], [2.544, 9.824, 8.474], [3.454, 4.271, 7.963], [0.928, 9.558, 11.816], [7.463, 6.754, 8.485], [7.093, 7.047, 10.011], [5.961, 1.108, 10.382], [3.888, 0.28, 6.479], [4.923, 3.544, 5.901], [3.401, 8.764, 9.4], [9.679, 10.195, 7.756], [0.137, 9.967, 16.174], [2.679, 2.426, 22.732], [10.454, 2.418, 22.927], [4.084, 7.667, 23.222], [2.712, 0.669, 24.683], [7.963, 0.669, 24.683], [2.72, 2.239, 20.635], [8.735, 7.096, 15.201], [10.447, 5.914, 22.931], [7.957, 4.168, 24.698], [1.004, 5.885, 19.732], [6.666, 4.143, 20.115], [10.229, 7.422, 17.148], [1.187, 7.566, 14.87], [9.33, 4.164, 23.222], [2.708, 4.166, 24.693], [0.273, 0.663, 24.742], [1.579, 1.843, 16.49], [2.671, 5.912, 22.735], [0.782, 4.477, 17.076], [7.921, 5.912, 22.737], [7.803, 5.84, 20.589], [7.93, 2.428, 22.737], [10.454, 9.412, 22.923], [4.186, 2.647, 19.2], [3.552, 7.677, 21.104], [1.421, 2.417, 24.315], [7.96, 7.665, 24.688], [1.248, 8.754, 19.611], [5.519, 7.672, 24.752], [5.25, 4.217, 18.574], [8.764, 8.854, 16.344], [1.236, 2.991, 19.57], [9.165, 4.151, 21.076], [4.084, 4.168, 23.222], [6.672, 2.42, 24.319], [5.2, 9.417, 22.93], [1.45, 0.631, 21.038], [6.465, 5.349, 14.79], [4.099, 0.714, 21.137], [6.552, 7.221, 19.965], [3.542, 4.147, 21.165], [6.555, 1.959, 14.717], [0.269, 7.666, 24.747], [0.054, 5.97, 15.667], [5.523, 0.668, 24.745], [9.335, 7.663, 23.219], [5.516, 4.168, 24.751], [10.199, 7.565, 19.184], [4.089, 0.67, 23.218], [2.708, 7.665, 24.69], [6.667, 5.917, 24.322], [5.205, 2.421, 22.929], [7.977, 2.449, 20.512], [5.197, 5.92, 22.936], [2.817, 9.597, 20.573], [2.678, 9.416, 22.734], [2.79, 5.905, 20.594], [10.356, 4.243, 18.887], [8.127, 0.464, 16.709], [1.42, 9.413, 24.314], [4.803, 9.364, 19.457], [7.93, 9.416, 22.735], [4.805, 0.77, 18.861], [0.266, 4.164, 24.748], [9.34, 0.664, 23.217], [6.67, 9.417, 24.316], [9.033, 9.192, 18.616], [5.279, 0.368, 16.892], [1.416, 5.912, 24.319], [6.367, 5.598, 17.526], [2.52, 3.697, 16.019], [5.114, 4.16, 12.535], [6.602, 1.094, 19.792], [10.054, 5.31, 13.837], [4.043, 5.779, 19.042], [8.766, 4.826, 16.347], [5.078, 7.619, 18.001], [0.839, 0.792, 15.256], [9.165, 2.592, 18.893], [2.031, 5.353, 15.074], [6.68, 1.425, 16.34], [2.156, 2.41, 12.271], [2.208, 0.404, 14.049], [3.874, 7.647, 15.731], [3.89, 5.864, 13.535], [8.999, 5.815, 18.982], [4.092, 4.107, 16.897], [6.499, 2.779, 17.472], [7.443, 5.965, 16.043], [7.051, 7.887, 16.789], [9.116, 7.564, 21.009], [10.17, 1.696, 14.454], [9.034, 0.748, 21.014], [0.172, 0.623, 19.148], [7.353, 9.385, 20.433], [2.778, 0.49, 18.929], [2.895, 7.054, 14.427]]}, "structure_after_r2SCAN": {"cell_angstrom": [10.5, 10.5, 30.0], "elements": "O Si O O Si O O O O O O O Si Si O O Si Si O O Si O O O O O O Si Si O Si Si O Si Si Si O Si O O O Si Si O O O O O Si Si O O Si Si O O O O O O Si O O O O Si O O O O Si O O O O Hf O O Hf O O O O O O O Hf O O O O O O Hf O O O O Hf O O O Hf Hf O O Hf Hf O O O O O O O O Hf O Hf O Hf Hf O Hf O Hf O Hf O Hf Hf O Hf O O Hf O Hf Hf O O Hf O Hf Pm O O O O Pm Mo O O Mo O O O O O O O Mo O O O O Pm Pm O Mo", "tags": "11101010001001110000010010011111101100010101111100010010000101001011001012222211221111222121212211221211112221111112122212222121211121212221121111111111111111111111111111", "positions_angstrom": [[0.926, 4.33, 11.608], [1.78, 8.166, 11.791], [9.912, 3.59, 9.743], [10.174, 3.996, 5.248], [3.11, 1.476, 13.12], [6.128, 1.006, 5.726], [3.427, 2.726, 14.101], [4.032, 7.667, 8.349], [0.287, 7.834, 7.564], [8.171, 8.088, 7.913], [4.403, 0.992, 12.279], [9.475, 1.37, 5.639], [5.433, 10.312, 6.62], [3.636, 3.309, 9.298], [9.894, 8.81, 9.883], [10.345, 0.957, 10.513], [9.619, 8.668, 8.314], [2.504, 10.096, 6.882], [2.319, 4.42, 5.626], [2.261, 8.677, 6.08], [0.765, 8.012, 6.019], [6.076, 9.51, 12.464], [1.303, 0.606, 6.509], [10.314, 9.224, 5.409], [8.624, 9.925, 11.86], [5.412, 8.695, 6.302], [7.575, 3.194, 5.55], [2.072, 3.35, 11.11], [5.327, -0.029, 11.354], [4.86, 2.367, 9.433], [7.602, 9.076, 12.836], [9.548, 2.04, 9.689], [1.025, 6.814, 12.182], [4.936, 7.294, 7.045], [7.713, 6.295, 11.431], [10.52, 5.536, 12.217], [6.409, 2.52, 7.852], [6.594, 1.3, 8.913], [6.242, 6.45, 7.492], [2.038, 2.798, 9.541], [8.523, 5.543, 8.472], [10.012, 9.911, 11.078], [10.264, 0.127, 6.293], [8.237, 1.446, 9.103], [9.279, 5.849, 11.222], [3.028, 8.318, 12.83], [7.736, 7.496, 12.507], [8.007, 9.427, 14.343], [9.132, 2.937, 5.956], [0.816, 5.0, 5.88], [6.099, 10.469, 8.103], [2.339, 7.996, 10.298], [6.217, 2.586, 6.227], [9.75, 4.507, 8.346], [3.559, 4.075, 10.916], [9.269, 3.171, 7.56], [0.504, 5.069, 7.478], [4.152, 6.164, 6.169], [0.719, 6.55, 5.316], [4.404, 9.572, 10.35], [3.755, 4.588, 6.399], [6.848, 5.028, 11.806], [2.544, 9.824, 8.474], [3.454, 4.271, 7.963], [0.795, 9.464, 11.949], [7.463, 6.754, 8.485], [7.115, 6.957, 10.035], [6.489, 0.763, 10.522], [3.888, 0.28, 6.479], [4.923, 3.544, 5.901], [3.4, 8.772, 9.374], [9.679, 10.195, 7.756], [0.067, 10.038, 16.112], [2.464, 2.497, 22.334], [10.238, 2.489, 22.529], [3.868, 7.738, 22.824], [2.496, 0.74, 24.285], [7.748, 0.741, 24.285], [2.488, 2.314, 20.224], [8.738, 7.034, 15.074], [10.232, 5.985, 22.533], [7.742, 4.24, 24.3], [0.777, 5.948, 19.414], [6.45, 4.19, 19.798], [10.181, 7.512, 16.933], [1.34, 7.631, 14.788], [9.115, 4.236, 22.824], [2.492, 4.237, 24.295], [0.058, 0.734, 24.344], [1.154, 2.104, 15.959], [2.456, 5.983, 22.337], [0.849, 4.682, 16.807], [7.706, 5.983, 22.339], [7.582, 5.899, 20.235], [7.715, 2.499, 22.339], [10.239, 9.484, 22.525], [3.948, 2.677, 18.763], [3.356, 7.744, 20.696], [1.206, 2.488, 23.916], [7.745, 7.736, 24.29], [1.022, 8.873, 19.304], [5.304, 7.743, 24.354], [5.012, 4.278, 18.299], [8.685, 8.886, 16.176], [1.005, 3.019, 19.125], [8.964, 4.211, 20.663], [3.868, 4.24, 22.824], [6.457, 2.491, 23.921], [4.985, 9.488, 22.532], [1.26, 0.716, 20.664], [6.622, 5.236, 14.678], [3.892, 0.8, 20.72], [6.367, 7.328, 19.664], [3.378, 4.227, 20.721], [6.384, 2.275, 14.397], [0.054, 7.737, 24.349], [0.143, 6.105, 15.448], [5.308, 0.74, 24.347], [9.12, 7.734, 22.821], [5.301, 4.24, 24.353], [10.03, 7.64, 18.945], [3.874, 0.742, 22.82], [2.493, 7.736, 24.292], [6.452, 5.989, 23.924], [4.989, 2.492, 22.531], [7.786, 2.493, 20.116], [4.982, 5.991, 22.538], [2.622, 9.665, 20.186], [2.463, 9.487, 22.336], [2.588, 5.981, 20.205], [10.114, 4.313, 18.478], [7.967, 0.606, 16.333], [1.205, 9.484, 23.916], [4.664, 9.413, 19.053], [7.715, 9.487, 22.337], [4.62, 0.807, 18.49], [0.051, 4.235, 24.35], [9.125, 0.736, 22.819], [6.455, 9.488, 23.918], [8.83, 9.295, 18.336], [5.137, 0.508, 16.49], [1.201, 5.984, 23.92], [6.262, 5.601, 17.332], [2.421, 3.765, 15.701], [5.428, 4.035, 13.059], [6.411, 1.119, 19.442], [10.071, 5.21, 13.706], [3.824, 5.872, 18.615], [8.818, 4.766, 16.387], [5.037, 7.617, 17.767], [0.777, 0.673, 14.931], [8.981, 2.622, 18.51], [2.074, 5.384, 14.666], [6.533, 1.577, 16.006], [2.029, 2.042, 12.073], [2.381, 0.318, 14.032], [4.002, 7.632, 15.588], [4.135, 5.905, 13.442], [8.791, 5.93, 18.654], [4.061, 4.113, 16.495], [6.387, 2.846, 17.21], [7.514, 5.915, 15.992], [7.032, 7.818, 16.64], [8.89, 7.656, 20.675], [10.126, 1.122, 13.768], [8.849, 0.798, 20.621], [-0.026, 0.688, 18.829], [7.197, 9.474, 20.081], [2.575, 0.523, 18.522], [3.05, 7.076, 14.251]]}, "notes_on_the_results": {"known_limit": "Where our DFT code holds a lanthanide's 4f shell in the core, it uses pslibrary's PAW files with an added f projector. That projector was set by agreement with VASP, so a repeat in VASP isn't wholly independent. "}, "run_times": ["melt and quench of 2 cells with the learned potential PET-MAD, 64 runs (170 atoms): 2,472 to 7,018 s each on 4 vCPUs (AMD EPYC, Intel Xeon).", "r²SCAN relaxation in our DFT code, 126 runs (170 atoms): 130 to 1,284 s each on 16 vCPUs (AMD EPYC, Intel Xeon).", "HSE06 single point in our DFT code, 4 runs (170 atoms): 498 to 1,972 s each on 16 vCPUs (AMD EPYC, Intel Xeon)."]}